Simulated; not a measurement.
{"formula": "Rb2SeCl6", "space_group": "Fm-3m", "property": "dielectric response", "method": {"name": "r²SCAN perturbation theory for the field, and r²SCAN+rVV10 finite displacements for the vibrations, at 0 K", "program": "dft", "known_error": "In our tests against measurements, in r²SCAN, electronic permittivities of main-group and closed-shell compounds were typically 4% too high (65 crystals), and static ones under 20 were 4% off (85, mostly measured at room temperature)."}, "notes": ["The indices and the reflectance, at normal incidence, hold well below the gap and above the vibrations, and the polarisability is by Clausius and Mossotti's relation.", "Tensors have x along a and y in the plane of a and b, and a Born tensor is that of the atom at its site's listed position, with a row for each direction of the field.", "The listed frequencies are harmonic, at Γ and transverse, with each degenerate set given once. Stability away from Γ wasn't calculated.", "The remaining notes are on the crystal's structure and ground state.", "The gap of a halide in r²SCAN+rVV10 is typically 25 to 35% too narrow, by our tests."], "values": {"static_permittivity": 7.13, "electronic_permittivity": 3.51, "ionic_permittivity": 3.62, "refractive_index": 1.87, "principal_refractive_indices": [1.874, 1.874, 1.874], "birefringence": 0.0, "reflectance_below_the_gap": 0.092, "electronic_polarisability_Å3_per_formula_unit": 26.5, "static_permittivity_tensor": [[7.13, 0, 0], [0, 7.13, 0], [0, 0, 7.13]], "electronic_permittivity_tensor": [[3.51, 0, 0], [0, 3.51, 0], [0, 0, 3.51]], "born_charges_e": [{"site": "Rb", "mean": 1.24}, {"site": "Se", "mean": 4.16}, {"site": "Cl", "mean": -1.11, "tensor": [[-2.34, 0, 0], [0, -0.49, 0], [0, 0, -0.49]]}], "infrared_active_frequencies_cm-1": [74, 161, 268], "permittivity_that_each_adds": [2.11, 0.0, 1.5], "other_optical_frequencies_cm-1": [50, 63, 119, 164, 239, 291], "highest_polar_longitudinal_frequency_cm-1": 321}, "structure": {"cell": {"a": 9.92}, "sites": [["Rb", "8c", 0.25, 0.25, 0.25], ["Se", "4a", 0, 0, 0], ["Cl", "24e", 0.2432, 0, 0]], "relaxed_in": "r²SCAN+rVV10", "starting_structure": "a measured one from the Crystallography Open Database"}, "ground_state": {"method": "r²SCAN+rVV10", "program": "dft", "energy_above_hull_meV_per_atom": 0, "magnetic_order": "none"}, "notes_on_the_results": {"notes": ["Of the 3.62 that the ions add to the mean permittivity, 2.11 comes from the vibration at 74 cm⁻¹ (kinetic energy 62% Rb, 25% Cl and 13% Se) and 1.50 from that at 268 cm⁻¹ (59% Se and 41% Cl). The polar vibrations' mean frequency, weighted by what each adds and taken over inverse squares, is 94 cm⁻¹.", "The lowest optical vibration's kinetic energy is 100% Cl, and the highest one's 100% Cl.", "The structure's symmetry forbids piezoelectricity."]}, "run_times": {"this_property": ["r²SCAN+rVV10 finite-difference Γ-point phonons with their ground state (9 atoms, 4×4×4 k-mesh): 18 s on 16 vCPUs (AMD EPYC).", "r²SCAN DFPT permittivity and Born charges with their ground state (9 atoms, 4×4×4 k-mesh, further k-points of its own for the field's response): 17 s on 4 vCPUs (AMD EPYC).", "Together these used 5.9 vCPU-minutes."]}}